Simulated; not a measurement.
{"material": "amorphous SiO₂/largely crystalline HfO₂ with an oxide layer of 75% Nd and 25% In", "family": "dipole layers between amorphous silica and largely crystalline hafnia", "design": {"dopant": "In", "codopant": "Nd", "share": 75}, "added_cations_1e14_per_cm2": {"In": 1.81, "Nd": 5.44}, "method": "Learned potentials made this structure. NEP89 quenched the two films, and PET-MAD relaxed them, and then, with every mass set to 25 u, melted the middle of the stack at 5000 K, held it at 3200 K for 4.5 ps, cooled it to 1400 K in 9 ps and then to 100 K, and relaxed it. r²SCAN in our DFT code at 500 eV (PAW, Γ point, dipole correction) then relaxed it for up to 12 steps, towards 0.12 eV/Å. Atoms tagged 0 stayed where the potentials put them, and those tagged 2 moved as one body. The undoped stacks' and crystalline oxides' values were calculated beforehand in our DFT code, with the same PAW files. A threshold shift is the vacuum step of a blank, which is the same stack with a layer of HfO₂, less this stack's. The learned potential is poor for open 4f shells, so it melted La in place of Nd, and only the DFT relaxation tells the two apart. There Nd is trivalent, with its 4f electrons held in the core, so their levels are left out of the gap.", "check_against_measurements": "This method missed its check: for six elements, differences between mean shifts were 0.32 V off, where 0.25 was allowed and predicting no change gives 0.44. That supports a large change's direction, and not its size. The other quantities are unchecked. No measured shift was compared for In. No measured shift was compared for Nd.", "limits": "There is no silicon channel, gate metal or fixed charge, and the layer was put at the interface by hand. The potentials have no explicit long-range electrostatics. PET-MAD's energies favour large dipoles more than r²SCAN's do, so it probably exaggerates differences between layers. The slab's free faces can set its gap. The melt's height is fixed by an assumed volume for each oxide, which the added thickness mostly repeats.", "note": "This is one small glass. Its step scatters from glass to glass by 0.6 to 1.2 V, depending on the layer, so only the mean of many is a prediction. A state's shares are as our DFT code divides it among the atoms, and another division would give other shares.", "caution": "Some of these results are doubtful; see the notes after them.", "zero_of_the_shifts": "The blank only adds HfO₂ to HfO₂, which should shift nothing, yet its vacuum step lies 0.26 ± 0.05 V from that of the stack with no layer, for an unknown cause. So the zero of these shifts is unsure by about that much, and those from the blank were mostly more negative than the measured ones.", "threshold_shift_of_all_cells_V": {"mean": -0.506, "standard_error": 0.07, "cells": 128, "mean_from_the_stack_with_no_layer": -0.242}, "r2SCAN": {"vacuum_step_hafnia_less_silica_eV": -1.339, "slab_gap_eV": 3.543, "highest_filled_state_shares": {"Si": 0.01, "O": 0.94, "Hf": 0.0, "Nd": 0.03, "In": 0.01}, "lowest_empty_state_shares": {"Si": 0.04, "O": 0.51, "Hf": 0.01, "Nd": 0.03, "In": 0.41}, "threshold_shift_V": -0.514, "largest_force_left_eV_per_angstrom": 0.347, "dopants": {"In": {"effective_coordination_number": 4.84, "oxygen_bond_angstrom": 2.16, "share_of_its_oxygens_on_Si": 0.3, "share_of_its_oxygens_on_Hf": 0.6}, "Nd": {"effective_coordination_number": 5.07, "oxygen_bond_angstrom": 2.358, "share_of_its_oxygens_on_Si": 0.62, "share_of_its_oxygens_on_Hf": 0.54}}, "Si_O_Si_bridges": 39, "oxygens_on_one_Si": 18, "O_O_bonds": 0}, "structure_from_the_learned_potentials": {"cell_angstrom": [10.5, 10.5, 29.0], "elements": "Si Si Si O O O O O Si O O O O O O O O O Si O Si O O O Si O O O O O Si O Si O O Si Si O Si Si Si O O O Si O O O Si O O Si O Si Si O O O O O O O O Si O O O Si Si O Si Si Hf O O Hf Hf O Hf O O O O O O Hf O Hf O Hf Hf O O Hf Hf O O O O Hf O O Hf O O O O Hf Hf Hf O Hf O O O O O Hf O O O O O Hf O Hf Hf O Hf O O O Hf O Hf O O O O O Hf O O O Nd O Nd O In Nd O O O Nd O Nd O O O O O Nd O In", "tags": "10100011001001011011010010101011010110001111011001101101000110010101100012212221222112122222121212221112112111221111212111212122111122222121112111111111111111111111", "positions_angstrom": [[5.62, 9.518, 10.516], [5.356, 6.507, 5.766], [5.562, 1.55, 9.057], [4.18, 5.397, 5.605], [1.628, 4.806, 5.533], [1.114, 8.47, 7.7], [4.644, 2.041, 10.311], [2.19, 6.167, 12.413], [8.049, 5.33, 5.978], [6.78, 2.412, 8.43], [8.258, 3.644, 17.554], [6.089, 2.103, 5.914], [2.906, 4.525, 7.829], [3.042, 2.093, 14.998], [0.042, 10.028, 5.901], [5.282, 2.296, 13.498], [3.318, 3.905, 12.866], [6.75, 5.894, 5.172], [2.859, 5.595, 9.101], [6.897, 5.095, 15.682], [1.043, 8.726, 6.108], [5.472, 8.133, 9.68], [2.514, 9.02, 5.548], [9.442, 9.755, 8.234], [0.693, 1.636, 9.42], [4.476, 9.098, 7.452], [4.117, 10.052, 10.904], [7.927, 3.803, 6.486], [2.998, 1.432, 12.395], [8.487, 1.21, 6.683], [10.417, 10.272, 15.399], [2.15, 1.052, 9.908], [0.017, 8.71, 8.858], [8.359, 1.766, 12.71], [3.513, 2.834, 5.892], [2.191, 8.432, 15.564], [3.674, 2.453, 13.55], [0.571, 7.324, 5.447], [4.574, 1.642, 6.265], [4.758, 7.742, 8.286], [0.716, 5.589, 12.876], [10.006, 1.265, 10.439], [6.316, 0.186, 9.555], [0.422, 0.184, 13.911], [0.358, 5.767, 5.886], [0.918, 3.233, 9.541], [0.774, 9.131, 10.181], [5.62, 6.753, 7.348], [9.351, 6.058, 8.412], [1.366, 5.727, 9.756], [9.308, 4.905, 9.559], [4.083, 9.208, 5.871], [0.207, 4.435, 11.771], [0.296, 4.562, 10.14], [9.804, 0.37, 7.105], [9.569, 7.433, 9.185], [4.896, 7.964, 5.147], [0.142, 5.61, 7.507], [4.504, 1.344, 7.87], [9.967, 1.146, 16.122], [3.744, 5.222, 10.451], [0.369, 1.413, 7.81], [4.37, 0.25, 5.447], [3.621, 5.341, 12.116], [9.456, 5.36, 5.151], [10.249, 6.835, 12.969], [3.315, 7.041, 8.452], [3.441, 1.056, 10.875], [8.308, 4.43, 16.058], [8.207, 6.273, 7.298], [3.06, 4.377, 6.206], [7.349, 2.369, 6.894], [8.034, 10.344, 19.766], [9.936, 5.162, 23.797], [6.44, 7.969, 23.852], [6.452, 7.788, 18.742], [1.19, 9.12, 23.421], [9.938, 10.412, 23.798], [8.187, 3.869, 23.426], [3.012, 1.042, 20.285], [1.188, 7.65, 22.031], [1.187, 5.126, 21.839], [2.937, 5.162, 23.793], [0.861, 4.59, 14.156], [9.997, 3.62, 19.499], [2.938, 1.286, 22.323], [8.175, 1.159, 18.231], [8.19, 9.119, 23.426], [6.435, 2.719, 23.853], [6.437, 1.283, 22.328], [1.188, 3.87, 23.421], [8.186, 2.398, 22.04], [6.365, 9.096, 20.247], [2.939, 6.536, 22.323], [8.214, 5.027, 19.558], [4.696, 10.375, 21.84], [1.274, 6.052, 18.058], [2.939, 7.972, 23.848], [4.694, 5.126, 21.841], [4.688, 3.87, 23.423], [9.91, 6.125, 20.145], [6.291, 1.973, 16.155], [2.71, 7.564, 18.595], [8.189, 7.649, 22.037], [6.899, 10.451, 14.393], [9.978, 0.703, 20.033], [8.187, 5.123, 21.843], [4.604, 5.06, 19.72], [1.24, 5.11, 16.088], [1.425, 10.381, 19.717], [4.691, 7.65, 22.035], [9.936, 1.284, 22.326], [2.831, 6.276, 20.231], [1.377, 1.203, 18.213], [9.587, 5.448, 16.155], [0.822, 3.413, 17.079], [8.187, 10.374, 21.843], [6.517, 2.28, 18.067], [6.438, 5.16, 23.8], [3.217, 9.11, 19.714], [1.307, 7.076, 15.494], [2.965, 3.934, 19.185], [1.186, 10.375, 21.839], [10.045, 2.077, 18.004], [9.941, 7.972, 23.849], [4.726, 10.487, 19.648], [4.692, 9.12, 23.424], [1.186, 2.399, 22.032], [1.104, 4.86, 19.71], [8.587, 3.276, 14.9], [6.478, 6.279, 20.25], [7.89, 6.354, 18.163], [6.44, 6.534, 22.327], [4.689, 2.4, 22.034], [9.937, 6.535, 22.325], [6.439, 10.41, 23.802], [2.94, 10.412, 23.792], [4.557, 1.529, 18.095], [2.936, 2.722, 23.847], [5.434, 9.446, 17.971], [7.03, 1.898, 14.283], [6.024, 8.011, 15.368], [9.938, 2.722, 23.85], [8.246, 8.862, 18.506], [10.416, 2.402, 13.556], [4.679, 6.583, 18.387], [5.017, 9.983, 15.726], [3.174, 4.629, 16.299], [2.897, 2.64, 17.263], [7.81, 8.339, 13.73], [6.428, 1.187, 20.081], [3.297, 8.148, 16.732], [9.325, 9.062, 15.432], [1.028, 8.792, 12.36], [6.703, 9.437, 11.686], [9.797, 7.617, 17.339], [4.812, 6.052, 12.894], [1.204, 9.592, 16.171], [0.94, 8.644, 18.785], [9.306, 9.25, 12.311], [2.979, 8.877, 14.261], [4.897, 6.054, 15.263], [6.234, 3.934, 19.233], [8.432, 0.244, 11.287]]}, "structure_after_r2SCAN": {"cell_angstrom": [10.5, 10.5, 29.0], "elements": "Si Si Si O O O O O Si O O O O O O O O O Si O Si O O O Si O O O O O Si O Si O O Si Si O Si Si Si O O O Si O O O Si O O Si O Si Si O O O O O O O O Si O O O Si Si O Si Si Hf O O Hf Hf O Hf O O O O O O Hf O Hf O Hf Hf O O Hf Hf O O O O Hf O O Hf O O O O Hf Hf Hf O Hf O O O O O Hf O O O O O Hf O Hf Hf O Hf O O O Hf O Hf O O O O O Hf O O O Nd O Nd O In Nd O O O Nd O Nd O O O O O Nd O In", "tags": "10100011001001011011010010101011010110001111011001101101000110010101100012212221222112122222121212221112112111221111212111212122111122222121112111111111111111111111", "positions_angstrom": [[5.586, 9.5, 10.555], [5.356, 6.507, 5.766], [5.571, 1.538, 9.057], [4.18, 5.397, 5.605], [1.628, 4.806, 5.533], [1.114, 8.47, 7.7], [4.649, 2.034, 10.295], [2.154, 6.101, 12.315], [8.049, 5.33, 5.978], [6.78, 2.412, 8.43], [8.45, 3.764, 17.161], [6.089, 2.103, 5.914], [2.906, 4.525, 7.829], [3.09, 1.97, 14.852], [0.042, 10.028, 5.901], [5.226, 2.043, 13.275], [3.364, 3.854, 12.772], [6.75, 5.894, 5.172], [2.857, 5.596, 9.08], [7.268, 5.437, 15.185], [1.043, 8.726, 6.108], [5.483, 8.137, 9.671], [2.514, 9.02, 5.548], [9.442, 9.755, 8.234], [0.748, 1.658, 9.383], [4.476, 9.098, 7.452], [4.076, 10.05, 10.822], [7.927, 3.803, 6.486], [2.857, 1.454, 12.245], [8.487, 1.21, 6.683], [10.492, 10.336, 15.075], [2.206, 1.053, 9.737], [0.017, 8.71, 8.858], [8.235, 1.788, 12.406], [3.513, 2.834, 5.892], [2.244, 8.459, 15.149], [3.653, 2.372, 13.388], [0.571, 7.324, 5.447], [4.574, 1.642, 6.265], [4.758, 7.742, 8.286], [0.68, 5.504, 12.747], [10.123, 1.34, 10.497], [6.352, 0.182, 9.608], [0.368, 0.143, 13.53], [0.358, 5.767, 5.886], [0.986, 3.254, 9.42], [0.836, 9.178, 10.117], [5.62, 6.753, 7.348], [9.351, 6.058, 8.412], [1.355, 5.75, 9.713], [9.298, 4.869, 9.505], [4.083, 9.208, 5.871], [0.192, 4.36, 11.632], [0.31, 4.546, 10.022], [9.804, 0.37, 7.105], [9.579, 7.429, 9.19], [4.896, 7.964, 5.147], [0.142, 5.61, 7.507], [4.504, 1.344, 7.87], [10.153, 1.275, 15.729], [3.745, 5.183, 10.397], [0.369, 1.413, 7.81], [4.37, 0.25, 5.447], [3.603, 5.302, 12.048], [9.456, 5.36, 5.151], [10.182, 6.726, 12.821], [3.315, 7.041, 8.452], [3.417, 1.045, 10.781], [8.519, 4.544, 15.649], [8.207, 6.273, 7.298], [3.06, 4.377, 6.206], [7.349, 2.369, 6.894], [8.192, 10.416, 19.269], [10.115, 5.203, 23.305], [6.618, 8.009, 23.361], [6.638, 7.843, 18.271], [1.368, 9.161, 22.93], [10.117, 10.452, 23.306], [8.366, 3.91, 22.934], [3.197, 1.1, 19.788], [1.367, 7.691, 21.539], [1.365, 5.166, 21.347], [3.116, 5.203, 23.301], [0.882, 4.422, 13.951], [10.062, 3.634, 19.211], [3.117, 1.327, 21.831], [8.288, 1.237, 17.723], [8.369, 9.16, 22.934], [6.614, 2.76, 23.362], [6.616, 1.324, 21.836], [1.366, 3.911, 22.929], [8.364, 2.439, 21.548], [6.543, 9.16, 19.763], [3.118, 6.577, 21.831], [8.393, 5.072, 19.102], [4.875, 10.416, 21.348], [1.475, 6.176, 17.635], [3.118, 8.013, 23.356], [4.872, 5.167, 21.349], [4.867, 3.91, 22.931], [10.107, 6.175, 19.618], [6.276, 2.693, 15.764], [2.901, 7.626, 18.167], [8.367, 7.69, 21.545], [7.018, 10.612, 14.465], [10.139, 0.782, 19.517], [8.366, 5.163, 21.351], [4.774, 5.128, 19.253], [1.421, 5.134, 15.769], [1.608, 10.429, 19.242], [4.869, 7.691, 21.543], [10.114, 1.324, 21.834], [3.042, 6.322, 19.752], [1.535, 1.242, 17.74], [9.833, 5.492, 15.849], [1.023, 3.65, 17.106], [8.366, 10.414, 21.351], [6.655, 2.405, 17.618], [6.616, 5.201, 23.308], [3.377, 9.168, 19.283], [1.387, 7.09, 15.07], [3.188, 3.955, 18.772], [1.365, 10.416, 21.347], [10.188, 2.142, 17.659], [10.12, 8.012, 23.357], [4.909, 10.514, 19.169], [4.87, 9.161, 22.932], [1.364, 2.44, 21.54], [1.24, 4.833, 19.168], [8.705, 3.333, 14.534], [6.628, 6.353, 19.769], [8.076, 6.429, 17.72], [6.618, 6.574, 21.835], [4.867, 2.441, 21.542], [10.116, 6.575, 21.833], [6.617, 10.451, 23.31], [3.118, 10.453, 23.3], [4.783, 1.485, 17.604], [3.115, 2.763, 23.355], [5.518, 9.419, 17.493], [7.042, 1.986, 14.049], [5.938, 8.065, 14.891], [10.117, 2.762, 23.358], [8.424, 8.929, 18.042], [10.358, 2.35, 13.106], [4.867, 6.594, 17.843], [4.93, 9.958, 15.296], [3.34, 4.618, 15.92], [3.098, 2.649, 16.931], [7.809, 8.413, 13.616], [6.591, 1.24, 19.627], [3.391, 8.19, 16.269], [9.406, 9.116, 15.183], [0.911, 8.67, 12.234], [6.564, 9.422, 11.792], [9.999, 7.629, 16.992], [4.785, 6.028, 12.802], [1.276, 9.609, 15.803], [1.117, 8.69, 18.36], [9.195, 9.136, 11.965], [2.939, 8.991, 13.83], [5.122, 5.974, 15.059], [6.407, 3.986, 18.826], [8.407, 0.218, 11.071]]}, "notes_on_the_results": {"known_limit": "Where our DFT code holds a lanthanide's 4f shell in the core, it uses pslibrary's PAW files with an added f projector. That projector was set by agreement with VASP, so a repeat in VASP isn't wholly independent. "}, "run_times": ["melt and quench of 2 cells with the learned potential PET-MAD, 64 runs (164 atoms): 2,383 to 6,488 s each on 4 vCPUs (AMD EPYC, Intel Xeon).", "r²SCAN relaxation in our DFT code, 128 runs (164 atoms): 178 to 1,226 s each on 16 vCPUs (AMD EPYC, Intel Xeon).", "HSE06 single point in our DFT code, 4 runs (164 atoms): 500 to 1,017 s each on 16 vCPUs (AMD EPYC, Intel Xeon)."]}